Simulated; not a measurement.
{"formula": "La2MnZnAs2O2", "space_group": "P-4m2", "property": "phonon spectrum", "method": {"name": "harmonic phonons by finite displacements in r²SCAN", "program": "The DFT code for the forces and phonopy 4.13 for the interpolation, with our own scripts for the force constants and sums", "known_error": "In our tests of r²SCAN on magnetic insulators, mostly with a U, the highest optical frequency at Γ, without any longitudinal shift, was typically 1% from the measured one and at worst 35% (17 crystals), and the entropy, which lacks the spins' part, up to 22% too low (4)."}, "notes": ["The force constants are from frozen waves at 6 distinct wavevectors, on a superlattice that is at least 8 Å across.", "The LO–TO splitting is from Born charges and ε∞ found by perturbation theory with PBEsol+U, on the crystal as relaxed in PBEsol+U, with a U of 3.9 eV on Mn, so the longitudinal modes and the highest frequency are less sure than the rest.", "The optical frequencies at Γ are without the shift of the longitudinal modes.", "On a superlattice under 10 Å across the displacements may be off by 5% or more, since it has few of the long waves on which they rest.", "The sums over the modes are given whether or not the crystal survives to each temperature, and leave out anharmonicity, thermal expansion and the spins' part.", "An instability between the calculated wavevectors could be missed, as could a weak one to a uniform strain.", "The Debye temperature is that of a Debye spectrum with the same mean frequency, and can lie far from the usual one, which rests on the sound waves.", "The dispersion's lines are in the reciprocal axes of the conventional cell, and run from Γ up to the wave that doubles the primitive cell. A point with * is interpolated, which is least sure for the lowest branches, and can make a real mode imaginary. At ζ = 0 the longitudinal modes have their shift for that direction. On a superlattice under 10 Å across, a low mode with * can be off by half or more, as one was in our test of HfVGe.", "The remaining notes are on the crystal's structure and ground state.", "r²SCAN can choose the wrong magnetic order, or give one to a crystal that really has none."], "caution": "The crystal's structure or ground state is in some doubt; see the notes after the results.", "structure": {"cell": {"a": 4.101, "c": 9.112}, "sites": [["La", "2g", 0, 0.5, 0.367], ["Mn", "1a", 0, 0, 0], ["Zn", "1b", 0.5, 0.5, 0], ["As", "2g", 0, 0.5, 0.8327], ["O", "1c", 0.5, 0.5, 0.5], ["O", "1d", 0, 0, 0.5]], "relaxed_in": "r²SCAN", "starting_structure": "a calculated one from the Open Quantum Materials Database"}, "values": {"has_imaginary_modes": false, "highest_frequency_cm-1": 528, "optical_frequencies_at_gamma_cm-1": [62, 62, 89, 110, 110, 124, 124, 142, 169, 169, 174, 198, 216, 216, 231, 299, 299, 299, 423, 423, 427], "highest_longitudinal_frequency_at_gamma_cm-1": 520, "frequencies_at_zone_boundary_cm-1": {"Z": [38, 38, 46, 46, 67, 72, 115, 115, 120, 120, 143, 169, 169, 185, 194, 216, 216, 243, 298, 299, 299, 423, 423, 528], "X": [74, 86, 86, 93, 94, 99, 101, 102, 139, 143, 171, 172, 181, 185, 187, 214, 221, 226, 320, 323, 364, 365, 453, 454], "M": [75, 101, 115, 116, 118, 118, 125, 125, 129, 129, 170, 171, 184, 203, 204, 212, 229, 229, 278, 278, 281, 285, 516, 516], "A": [76, 103, 115, 116, 123, 123, 123, 123, 126, 126, 169, 172, 184, 203, 203, 213, 230, 230, 278, 278, 282, 285, 515, 515], "R": [77, 86, 87, 88, 93, 94, 100, 101, 139, 142, 172, 176, 183, 184, 187, 214, 221, 225, 317, 321, 364, 365, 455, 457]}, "dispersion_cm-1": {"(ζ, 0, 0)": {"ζ = 0": [0, 0, 0, 62, 68, 89, 110, 110, 124, 124, 142, 169, 174, 183, 198, 216, 219, 231, 299, 299, 376, 423, 423, 427], "ζ = 1/8*": [25, 29, 49, 67, 76, 82, 109, 119, 122, 135, 140, 169, 175, 185, 192, 216, 220, 230, 299, 304, 391, 405, 419, 434], "ζ = 1/4*": [50, 54, 74, 78, 82, 95, 106, 117, 129, 138, 159, 170, 176, 181, 186, 215, 221, 228, 301, 318, 372, 407, 419, 444], "ζ = 3/8*": [71, 74, 76, 89, 91, 101, 106, 110, 138, 139, 171, 172, 177, 182, 185, 214, 222, 226, 309, 340, 342, 388, 442, 453], "ζ = 1/2": [74, 86, 86, 93, 94, 99, 101, 102, 139, 143, 171, 172, 181, 185, 187, 214, 221, 226, 320, 323, 364, 365, 453, 454]}, "(ζ, ζ, 0)": {"ζ = 0": [0, 0, 0, 62, 68, 89, 110, 110, 124, 124, 142, 169, 174, 183, 198, 216, 219, 231, 299, 299, 376, 423, 423, 427], "ζ = 1/8*": [33, 41, 65, 65, 77, 90, 117, 118, 132, 135, 135, 173, 175, 185, 188, 218, 220, 229, 276, 323, 393, 405, 408, 444], "ζ = 1/4*": [58, 69, 80, 81, 100, 123, 124, 125, 126, 141, 165, 175, 176, 180, 183, 218, 223, 227, 262, 330, 343, 363, 460, 476], "ζ = 3/8*": [73, 88, 96, 106, 116, 123, 125, 126, 131, 139, 171, 173, 181, 193, 196, 214, 227, 228, 262, 301, 307, 311, 501, 505], "ζ = 1/2": [75, 101, 115, 116, 118, 118, 125, 125, 129, 129, 170, 171, 184, 203, 204, 212, 229, 229, 278, 278, 281, 285, 516, 516]}, "(0, 0, ζ)": {"ζ = 0": [0, 0, 0, 62, 62, 104, 110, 110, 124, 124, 144, 169, 169, 174, 198, 216, 216, 243, 299, 299, 299, 423, 423, 520], "ζ = 1/8*": [11, 11, 19, 61, 61, 101, 110, 110, 123, 123, 144, 169, 169, 176, 197, 216, 216, 243, 299, 299, 299, 423, 423, 522], "ζ = 1/4*": [22, 22, 37, 57, 57, 94, 112, 112, 122, 122, 144, 169, 169, 179, 196, 216, 216, 243, 299, 299, 299, 423, 423, 524], "ζ = 3/8*": [32, 32, 51, 51, 54, 83, 114, 114, 121, 121, 143, 169, 169, 183, 195, 216, 216, 243, 299, 299, 299, 423, 423, 527], "ζ = 1/2": [38, 38, 46, 46, 67, 72, 115, 115, 120, 120, 143, 169, 169, 185, 194, 216, 216, 243, 298, 299, 299, 423, 423, 528]}}, "density_of_states": {"bin_width_cm-1": 40, "percent_of_modes": [1, 10, 17, 15, 19, 13, 2, 5, 6, 3, 2, 4, 3, 0]}, "mean_frequency_cm-1": 200, "mean_frequency_by_element_cm-1": {"La": 132, "Mn": 169, "Zn": 136, "As": 151, "O": 365}, "debye_temperature_of_the_mean_frequency_K": 384, "widest_gap_cm-1": 16, "branch_groups": [{"branches": 15, "range_cm-1": [0, 204], "kinetic_energy_percent": {"La": 39, "As": 32, "Zn": 18}}, {"branches": 3, "range_cm-1": [212, 243], "kinetic_energy_percent": {"Mn": 52, "As": 38}}, {"branches": 6, "range_cm-1": [259, 528], "kinetic_energy_percent": {"O": 97}}], "zero_point_energy_meV_per_atom": 37.2, "vibrational_free_energy_meV_per_atom": {"50 K": 37, "100 K": 33, "200 K": 16, "298 K": -12, "600 K": -138, "1000 K": -364}, "vibrational_entropy_J_per_K_mol_atoms": {"50 K": 3.1, "100 K": 10.3, "200 K": 22.5, "298 K": 31.2, "600 K": 47.7, "1000 K": 60.3}, "isochoric_heat_capacity_J_per_K_mol_atoms": {"50 K": 6.6, "100 K": 14.2, "200 K": 20.5, "298 K": 22.7, "600 K": 24.3, "1000 K": 24.7}, "isochoric_specific_heat_at_298_K_J_per_g_K": 0.313, "mean_on_site_force_constant_N_per_m": {"La": 173, "Mn": 104, "Zn": 80, "As": 114, "O": 133}, "rms_displacement_along_one_axis_at_298_K_Å": {"La": 0.077, "Mn": 0.092, "Zn": 0.101, "As": 0.088, "O": 0.085}, "rms_displacement_along_one_axis_at_0_K_Å": {"La": 0.034, "Mn": 0.046, "Zn": 0.047, "As": 0.042, "O": 0.057}, "rms_displacement_by_axis_at_298_K_Å": {"La": {"c": 0.085, "perpendicular to c": 0.074}, "Mn": {"c": 0.096, "perpendicular to c": 0.091}, "Zn": {"c": 0.113, "perpendicular to c": 0.094}, "As": {"c": 0.087, "perpendicular to c": 0.089}, "O": {"c": 0.097, "perpendicular to c": 0.077}}}, "ground_state": {"method": "r²SCAN", "program": "dft", "energy_above_hull_meV_per_atom": 0, "magnetic_order": "antiferromagnetic"}, "notes_on_the_results": {"notes": ["The zone's boundary is listed only where a wave doubles the cell. The softest mode there has 88% of its kinetic energy on La, and moves the atoms mostly perpendicular to c.", "The forces are those of its calculated antiferromagnetic order at 0 K.", "The remaining notes are on the crystal's structure and ground state.", "Without a U, the gap in r²SCAN of a compound with moments on an open d shell can be several times too narrow."]}, "run_times": {"this_property": ["r²SCAN single point (16 atoms, 72 k-points, spin-polarised): 36 s on 4 vCPUs (AMD EPYC).", "r²SCAN single point, 39 runs (spin-polarised): from 17 s (16 atoms, 72 k-points) to 48 s (32 atoms, 36 k-points) on 16 vCPUs, summing to 19 min.", "PBEsol+U single point, 2 runs (16 atoms, spin-polarised): 14 s (32 k-points) and 22 s (147 k-points) on 4 vCPUs (AMD EPYC).", "PBEsol+U relaxation (16 atoms, 32 k-points, spin-polarised, 6 steps): 27 s on 4 vCPUs (AMD EPYC).", "PBEsol+U single point with band energies, 2 runs (16 atoms, 147 k-points, spin-polarised): 20 s (bands at 24 k-points) and 22 s (bands at 40 k-points) on 16 vCPUs (AMD EPYC).", "PBEsol+U single point with band energies, 2 runs (16 atoms, 147 k-points, spin-polarised): 27 s (bands at 6 k-points) and 29 s (bands at 4 k-points) on 4 vCPUs (AMD EPYC).", "PBEsol+U DFPT permittivity and Born charges with their ground state (16 atoms, 72 k-points, 243-point k-mesh for the density and further k-points of its own for the field's response, spin-polarised): 2.5 min on 32 vCPUs (Intel Xeon).", "phonopy, phonon spectrum and thermal properties from given force constants (8 atoms): 2 s on 4 vCPUs (AMD EPYC).", "phonopy, phonon density of states from given force constants (8 atoms): 2 s on 4 vCPUs (AMD EPYC).", "phonopy, phonon dispersion from given force constants (8 atoms): 2 s on 4 vCPUs (AMD EPYC).", "Together these used 6.8 vCPU-hours."]}}